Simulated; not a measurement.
{"formula": "CaMoO4", "space_group": "I4_1/a", "property": "relaxed structure and ground state", "method": {"name": "optB88-vdW", "program": "VASP 6.6.1", "in_general": "The crystal is relaxed with density functional theory in VASP, a plane-wave PAW code, using optB88-vdW, a nonlocal van der Waals functional, with spin. DFT starts from a learned potential's guess (PET-MAD or PET-OMat) where that lies near the starting structure, and from the starting structure too where the guess goes far. A few collinear magnetic orders are tried wherever a moment survives, and the relaxation keeps the starting symmetry unless such an order lowers it. All this is at 0 K, for perfectly ordered crystals, without zero-point energy, spin–orbit coupling or a Hubbard U. VASP gives the energies, forces and stresses, and our own optimiser moves the atoms and the cell, with the stress corrected for the finite cutoff."}, "values": {"volume_Å3_per_atom": 13.05, "density_g_per_cm3": 4.24, "formation_energy_eV_per_atom": -2.82, "band_gap_eV": 3.31, "least_direct_gap_eV": 3.31, "magnetic_order": "none"}, "structure": {"origin_choice": 2, "cell": {"a": 5.238, "c": 11.417}, "sites": [["Ca", "4a", 0, 0.25, 0.125], ["Mo", "4b", 0, 0.25, 0.625], ["O", "16f", 0.1509, 0.0058, 0.71]], "relaxed_in": "optB88-vdW", "starting_structure": "a measured one from the Crystallography Open Database", "before_relaxation": {"space_group": "I4_1/a", "origin_choice": 2, "cell": {"a": 5.224, "c": 11.428}, "sites": [["Ca", "4a", 0, 0.25, 0.125], ["Mo", "4b", 0, 0.25, 0.625], ["O", "16f", 0.1481, 0.0066, 0.7094]]}}, "measured": ["Measured at 298 K: a = 5.224 Å and c = 11.428 Å (Murai et al., Journal of Mineralogical and Petrological Sciences, 2023; COD 1570754). The relaxed volume is 0.4% larger. In the measured cell, the relaxed fractional coordinates put every atom within 0.02 Å of its measured place."], "notes_on_the_results": {"notes": ["Relaxed CaMoO₄: space group I4_1/a, 12 atoms in the primitive cell, 13.05 Å³ per atom, 4.24 g/cm³", "Neighbours: Ca has 8 O (4 at 2.44 and 4 at 2.47 Å) [CaO₈ triangular dodecahedron]. Mo has 4 O at 1.79 Å [MoO₄ tetrahedron, angles 107 to 114°]. O has 1 Mo at 1.79 Å and 2 Ca at 2.44 and 2.47 Å. The shortest Ca–Mo distance is 3.70 Å, Ca–Ca 3.87 Å and Mo–Mo 3.87 Å.", "Formation energy: −2.820 eV per atom, from fcc Ca (space group Fm-3m), bcc Mo (space group Im-3m) and O₂ molecules.", "Magnetism: no moments survive from a start with parallel spins.", "Band gap (optB88-vdW): 3.31 eV, direct, at Γ."]}, "run_times": {"this_calculation": ["VASP, optB88-vdW single point, 2 runs (12 atoms): 71 s (32 k-points, spin-polarised, light settings) and 74 s (128 k-points) on 16 vCPUs (AMD EPYC).", "The learned potential PET-OMat, finite-difference Hessian to precondition DFT's relaxation (12 atoms): 11 s on 4 vCPUs (AMD EPYC).", "VASP, optB88-vdW relaxation (12 atoms, 32 k-points, 3 steps): 77 s on 16 vCPUs (AMD EPYC).", "VASP, optB88-vdW single point with band energies (12 atoms, 75 k-points, bands at 83 k-points): 1.9 min on 16 vCPUs (AMD EPYC).", "Together these used 90 vCPU-minutes."]}}